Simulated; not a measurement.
{"formula": "Hg3SnO2F6", "space_group": "P-3m1", "property": "Mössbauer parameters", "of": {"nucleus": "119Sn"}, "method": {"name": "r²SCAN+rVV10", "program": "dft", "known_error": "In our tests its isomer shifts missed 27 measured ones by 0.12 mm/s on average, and its splittings were typically a quarter off, and too large for tin(II)."}, "notes": ["The parameters are for atoms at rest. Velocities are for the γ ray of 23.87 keV. The splitting has the sign of eQVzz, for the excited level's tabulated quadrupole moment Q of −132 mb (Stone, IAEA, INDC(NDS)-0833, 2021).", "The isomer shift is against CaSnO₃ or SnO₂, from the density at the nucleus by a straight line that is fitted to the measured shifts of 27 sites. How well it ranks similar crystals hasn't been tested.", "Spin–orbit coupling is left out, which can move the gradients at and beside Hg and Sn. In our tests it moved some heavy elements' by next to nothing, and Bi's in Bi₂Se₃ by over half.", "The remaining notes are on the crystal's structure and ground state.", "The gap of a halide in r²SCAN+rVV10 is typically 25 to 35% too narrow, by our tests."], "values": {"sites": {"Sn": {"isomer_shift_mm_per_s": -0.25, "quadrupole_splitting_mm_per_s": -0.05, "Vzz_1e21_V_per_m2": 0.57, "asymmetry": 0.0, "Vzz_axis": "along c"}}}, "structure": {"cell": {"a": 6.842, "c": 5.15}, "sites": [["Hg", "3e", 0.5, 0, 0], ["Sn", "1b", 0, 0, 0.5], ["O", "2d", "1/3", "2/3", 0.1108], ["F", "6i", 0.1367, 0.8633, 0.7186]], "relaxed_in": "r²SCAN+rVV10", "starting_structure": "a calculated one from the Alexandria database"}, "ground_state": {"method": "r²SCAN+rVV10", "program": "dft", "energy_above_hull_meV_per_atom": 0, "magnetic_order": "none"}, "notes_on_the_results": {"notes": ["By Löwdin's projections, Sn's valence shell holds 0.72 s and 1.22 p electrons, of which the p orbital along the axis of Vzz holds 0.41 electrons, and the two across it 0.40 each on average. These counts move charge from anions to cations, so they compare only between sites with like neighbours, and to about 0.03 electron. In our tests an imbalance of under 0.2 electron followed the gradient poorly. In a few test crystals an s electron was worth about +3.6 mm/s of shift, and a p electron −0.4.", "The remaining notes are on the crystal's structure and ground state.", "The crystal's relaxation began in space group C2/m with 12 atoms in the primitive cell, and ended within 0.03 Å of the higher symmetry of space group P-3m1."]}, "run_times": {"this_property": ["r²SCAN+rVV10 single point with electric field gradients (12 atoms, 192 k-points): 8 s on 16 vCPUs (Intel Xeon).", "r²SCAN+rVV10 single point (12 atoms, 192 k-points): 13 s on 16 vCPUs (Intel Xeon).", "Together these used 5.6 vCPU-minutes."]}}